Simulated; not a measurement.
{"formula": "La3Ga2Ge4", "space_group": "C2/m", "property": "orbital make-up of the electronic states", "method": {"name": "r²SCAN, with Löwdin's projections of the states", "program": "our DFT code", "known_error": "In our tests on 61 crystals, our DFT code and VASP agreed within 0.05 eV on a centre and 1 point on a share nine times in ten, but another choice of orbitals often changes a share by 10 to 60% of itself, and typically moves a centre by 0.1 eV, or by 0.3 for an early metal's d and 0.7 for a metal's p."}, "notes": ["Our DFT code projects the states on free atoms' orbitals, made orthogonal by Löwdin's method, and our own script averages over energy, so counts and shares are approximate.", "A shell's centre is the mean energy of the middle 80% of its filled states, over all its element's atoms, and its marks are the means around their 10% and 90% points. Its count includes its share of the bonds, so a formally empty shell has one too.", "Energies are from the Fermi level, and states are counted down to −12 eV, or −17 for La 5d, Ga 4s, Ga 4p, Ge 4s and Ge 4p. A shell may have gaps between its marks, so its centre is a mean and needn't be a level. Weight in a distant band can pull a mark far out, and the centre too.", "Densities of states are of both spins, and are converged to about 5%, except beside narrow peaks and in dips. Those at the Fermi level are averaged over about 0.1 eV, so beside a steep edge they take in its tail.", "The rest of the states lies in shells that aren't named, such as most elements' outer s, or in no orbital, as between the atoms. Most metals' empty p shells aren't projected on, so their neighbours' counts and shares take in part of that weight.", "The d shell of La is wide enough to take in part of the neighbours' states, so its weight in the filled states and at the Fermi level can be too high.", "The f shell of La is empty in the free atom, so its count is mixed in from other states, and its weight in the filled states and at the Fermi level depends much on the projection."], "values": {"filled_shells": {"La 5d": {"electrons_per_atom": 2.1, "centre_eV": -2.62, "lower_mark_eV": -8.1, "upper_mark_eV": -0.7}, "La 4f": {"electrons_per_atom": 0.2, "centre_eV": -1.65, "lower_mark_eV": -5.3, "upper_mark_eV": -0.1}, "Ga 4s": {"electrons_per_atom": 1.1, "centre_eV": -6.98, "lower_mark_eV": -10.3, "upper_mark_eV": -2.9}, "Ga 4p": {"electrons_per_atom": 2.0, "centre_eV": -3.42, "lower_mark_eV": -9.2, "upper_mark_eV": -1.1}, "Ge 4s": {"electrons_per_atom": 1.3, "centre_eV": -9.17, "lower_mark_eV": -11.1, "upper_mark_eV": -4.5}, "Ge 4p": {"electrons_per_atom": 2.7, "centre_eV": -3.44, "lower_mark_eV": -7.5, "upper_mark_eV": -1.5}}, "states_at_the_fermi_level_per_eV_per_atom": 0.38, "mean_states_per_eV_per_atom_in_ranges_from_the_fermi_level": {"−1.5 to 0 eV": 0.34, "−0.3 to 0 eV": 0.33, "0 to 0.3 eV": 0.42, "0 to 1.5 eV": 0.74}, "shares_at_the_fermi_level_percent": {"La 5d": 36, "Ge 4p": 24, "La 4f": 12, "Ga 4p": 11, "Ge 4s": 9, "Ga 4s": 3, "the rest": 5}, "states_at_the_fermi_level_per_eV_per_atom_of_its_element": {"La 5d": 0.4, "La 4f": 0.13, "Ga 4s": 0.054, "Ga 4p": 0.18, "Ge 4s": 0.078, "Ge 4p": 0.21}}, "structure": {"cell": {"a": 11.679, "b": 4.279, "c": 8.639, "beta": 96.32}, "sites": [["La", "2a", 0, 0, 0], ["La", "4i", 0.3323, 0, 0.3313], ["Ga", "4i", 0.3611, 0, 0.6917], ["Ge", "4i", 0.0323, 0, 0.3637], ["Ge", "4i", 0.2995, 0, 0.964]], "relaxed_in": "r²SCAN", "starting_structure": "a calculated one from the Alexandria database"}, "ground_state": {"method": "r²SCAN", "program": "our DFT code", "energy_above_hull_meV_per_atom": 31, "magnetic_order": "none"}, "notes_on_the_results": {"notes": ["Within 1.5 eV of the Fermi level the density of states, per eV and atom and averaged over about 0.1 eV, is highest (1.45) at the upper end of that range. Within 1.5 eV of the Fermi level it is lowest (0.16) at −0.45 eV."]}, "run_times": {"this_property": ["Our DFT code, r²SCAN single point with density of states (9 atoms, 324 k-points, 2,048-point k-mesh for the density of states): 50 s on 16 vCPUs (AMD EPYC)."]}}